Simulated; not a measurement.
{"formula": "Ba4TiP4", "space_group": "P-43n", "property": "band gap under pressure", "method": {"name": "r²SCAN+rVV10, from cells of slightly less and more volume with the shape and atoms relaxed, at 0 K", "program": "dft", "known_error": "In our tests of r²SCAN on nine mostly stiff crystals without moments, the gap's dE/d ln V was on average 1.0 eV from the measured one and its dE/dP 7 meV per GPa, though a soft crystal's error per GPa can be many times that."}, "notes": ["The remaining notes are on the crystal's structure and ground state.", "The gap in r²SCAN+rVV10 is typically 20 to 30% too narrow, by our tests."], "structure": {"cell": {"a": 13.169}, "sites": [["Ba", "8e", 0.1493, 0.1493, 0.1493], ["Ba", "24i", 0.0911, 0.3508, 0.8634], ["Ti", "2a", 0, 0, 0], ["Ti", "6c", 0.25, 0.5, 0], ["P", "8e", 0.3952, 0.3952, 0.3952], ["P", "24i", 0.1039, 0.3501, 0.6109]], "relaxed_in": "r²SCAN+rVV10", "starting_structure": "a measured one from the Crystallography Open Database"}, "values": {"gap_slope_with_pressure_meV_per_GPa": -30.3, "gap_slope_with_log_volume_eV": 1.38, "least_direct_gap_slope_with_log_volume_eV": 1.38, "hydrostatic_bulk_modulus_GPa": 45.4}, "ground_state": {"method": "r²SCAN+rVV10", "program": "dft", "energy_above_hull_meV_per_atom": 0, "band_gap_eV": 1.28, "magnetic_order": "none"}, "notes_on_the_results": {"notes": ["With 2% less and more volume (steps of 0.02 in ln V), and the shape and atoms relaxed, the pressure changes by +0.95 and −0.87 GPa, which is a bulk modulus of 45.4 GPa.", "The r²SCAN+rVV10 gap changes by −29 meV when squeezed and by +26 meV when stretched, so dE/d ln V is 1.38 eV and dE/dP is −30.3 meV per GPa.", "The gap stays direct, so the least direct gap has nearly the same slope."]}, "run_times": {"this_property": ["r²SCAN+rVV10 relaxation in a fixed cell, 3 runs (72 atoms, 3×3×3 k-mesh): from 80 s (3 steps) to 2.2 min (4 steps) on 16 vCPUs (AMD EPYC), summing to 5.7 min.", "r²SCAN+rVV10 single point with band energies, 4 runs (72 atoms, 4 k-points, bands at 20 k-points): 1.7 to 2.3 min each on 16 vCPUs (AMD EPYC), summing to 7.7 min.", "Together these used 3.6 vCPU-hours."]}}